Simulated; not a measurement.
{"formula": "Ti5MnFe6", "space_group": "Immm", "property": "Bader charges", "method": {"name": "r²SCAN, with Bader's analysis of the density", "program": "our DFT code", "known_error": "In our tests on over 100 crystals, our DFT code's and VASP's mean charges of an element differed by 0.01 e in the median, and by about 0.3 e at most, in perchlorates, where our DFT code's match a calculation with all the electrons."}, "notes": ["Sites are numbered by element in the order of the structure's list, and are given only where an element's atoms differ by 0.05 e or more.", "A Bader charge is not an oxidation state: in a salt it's usually smaller, and in an alloy it also counts how the atoms share the space.", "Our own script averages the atoms' charges, and gives any maximum of the density on a bond between two like atoms of a non-metal or metalloid to those atoms.", "Electrons between the atoms, as in an electride, count as an atom's unless the density has a maximum there.", "The remaining notes are on the crystal's structure and ground state.", "r²SCAN puts the magnetic metals Cr, Fe and Co too low in energy beside many of their compounds, so one that has been made can seem unstable, most of all where that element is among its competing phases.", "r²SCAN can give a metal moments that are too large, or that the real one lacks, and can choose the wrong order."], "values": {"mean_charges_e": {"Ti": 1.19, "Mn": 0.09, "Fe": -1.01}, "charges_of_unlike_sites_e": {"Fe1": -0.94, "Fe2": -1.04}, "mean_basin_volumes_Å3": {"Ti": 10.2, "Mn": 13.1, "Fe": 16.2}}, "structure": {"cell": {"a": 4.222, "b": 6.029, "c": 12.659}, "sites": [["Ti", "2a", 0, 0, 0], ["Ti", "4i", 0, 0, 0.3416], ["Ti", "4j", 0.5, 0, 0.1695], ["Mn", "2d", 0.5, 0, 0.5], ["Fe", "4h", 0, 0.2563, 0.5], ["Fe", "8l", 0, 0.2482, 0.167]], "relaxed_in": "r²SCAN", "starting_structure": "a calculated one from the Alexandria database"}, "ground_state": {"method": "r²SCAN", "program": "our DFT code", "energy_above_hull_meV_per_atom": 65, "magnetic_order": "ferrimagnetic"}, "run_times": {"this_property": ["Our DFT code, r²SCAN single point with Bader charges (12 atoms, 540 k-points, spin-polarised): 56 s on 16 vCPUs (AMD EPYC)."]}}